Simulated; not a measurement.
{"formula": "Ba2Pd2Sb", "space_group": "C2/c", "property": "orbital make-up of the electronic states", "method": {"name": "r²SCAN+rVV10, with Löwdin's projections of the states", "program": "our DFT code", "known_error": "In our tests on 61 crystals, our DFT code and VASP agreed within 0.05 eV on a centre and 1 point on a share nine times in ten, but another choice of orbitals often changes a share by 10 to 60% of itself, and typically moves a centre by 0.1 eV, or by 0.3 for an early metal's d and 0.7 for a metal's p."}, "notes": ["Our DFT code projects the states on free atoms' orbitals, made orthogonal by Löwdin's method, and our own script averages over energy, so counts and shares are approximate.", "A shell's centre is the mean energy of the middle 80% of its filled states, over all its element's atoms, and its marks are the means around their 10% and 90% points. Its count includes its share of the bonds, so a formally empty shell has one too.", "Energies are from the Fermi level, and states are counted down to −12 eV, or −17 for Ba 5p, Sb 5s and Sb 5p. A shell may have gaps between its marks, so its centre is a mean and needn't be a level. Weight in a distant band can pull a mark far out, and the centre too.", "Densities of states are of both spins, and are converged to about 5%, except beside narrow peaks and in dips. Those at the Fermi level are averaged over about 0.1 eV, so beside a steep edge they take in its tail.", "The rest of the states lies in shells that aren't named, such as most elements' outer s, or in no orbital, as between the atoms. Most metals' empty p shells aren't projected on, so their neighbours' counts and shares take in part of that weight.", "The empty d shell of Ba is projected on for the shares, and not for the counts.", "The d shell of Ba is wide enough to take in part of the neighbours' states, so its weight at the Fermi level can be too high.", "These states are calculated without spin–orbit coupling, which would split Ba 5p and Sb 5p."], "values": {"filled_shells": {"Ba 5p": {"electrons_per_atom": 6.0, "centre_eV": -13.69, "lower_mark_eV": -14.1, "upper_mark_eV": -13.1}, "Pd 4d": {"electrons_per_atom": 9.6, "centre_eV": -2.58, "lower_mark_eV": -3.6, "upper_mark_eV": -1.6}, "Sb 5s": {"electrons_per_atom": 1.7, "centre_eV": -9.3, "lower_mark_eV": -9.8, "upper_mark_eV": -5.6}, "Sb 5p": {"electrons_per_atom": 4.3, "centre_eV": -2.52, "lower_mark_eV": -4.2, "upper_mark_eV": -0.3}}, "states_at_the_fermi_level_per_eV_per_atom": 0.53, "mean_states_per_eV_per_atom_in_ranges_from_the_fermi_level": {"−1.5 to 0 eV": 0.56, "−0.3 to 0 eV": 0.67, "0 to 0.3 eV": 0.4, "0 to 1.5 eV": 0.41}, "shares_at_the_fermi_level_percent": {"Ba 5d": 32, "Sb 5p": 29, "Pd 4d": 22, "Sb 5s": 1, "the rest": 16}, "states_at_the_fermi_level_per_eV_per_atom_of_its_element": {"Ba 5d": 0.42, "Pd 4d": 0.29, "Sb 5s": 0.03, "Sb 5p": 0.77}}, "structure": {"cell": {"a": 10.391, "b": 6.128, "c": 8.752, "beta": 103.48}, "sites": [["Ba", "8f", 0.1475, 0.1452, 0.1499], ["Pd", "8f", 0.1308, 0.3756, 0.4939], ["Sb", "4e", 0, 0.65, 0.25]], "relaxed_in": "r²SCAN+rVV10", "starting_structure": "a calculated one from the Alexandria database"}, "ground_state": {"method": "r²SCAN+rVV10", "program": "our DFT code", "energy_above_hull_meV_per_atom": 83, "magnetic_order": "none"}, "notes_on_the_results": {"notes": ["Within 1.5 eV of the Fermi level the density of states, per eV and atom and averaged over about 0.1 eV, is highest (1.01) at the upper end of that range. Within 1.5 eV of the Fermi level it is lowest (0.035) at +0.80 eV."]}, "run_times": {"this_property": ["Our DFT code, r²SCAN+rVV10 single point with density of states, 2 runs (10 atoms, 196 k-points, 1,352-point k-mesh for the density of states): 85 to 89 s each on 16 vCPUs (Intel Xeon).", "Of these, the runs added for the analysis of the shells (methods run: r²SCAN+rVV10) used 24 vCPU-minutes.", "Of these, the runs added for the analysis of the Fermi level (methods run: r²SCAN+rVV10) used 23 vCPU-minutes.", "A calculation may also rest on runs that weren't added for it."]}}